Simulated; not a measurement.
{"material": "amorphous SiO₂/largely crystalline HfO₂ with an oxide layer of 75% Ba and 25% Mg", "family": "dipole layers between amorphous silica and largely crystalline hafnia", "design": {"dopant": "Ba", "codopant": "Mg", "share": 25}, "added_cations_1e14_per_cm2": {"Ba": 5.44, "Mg": 1.81}, "method": "Learned potentials made this structure. NEP89 quenched the two films, and PET-MAD relaxed them, and then, with every mass set to 25 u, melted the middle of the stack at 5000 K, held it at 3200 K for 4.5 ps, cooled it to 1400 K in 9 ps and then to 100 K, and relaxed it. r²SCAN at 500 eV (PAW, Γ point, dipole correction) then relaxed it for up to 12 steps, towards 0.12 eV/Å. Atoms tagged 0 stayed where the potentials put them, and those tagged 2 moved as one body. The undoped stacks' and crystalline oxides' values were calculated beforehand in the DFT code, with the same PAW files. A threshold shift is the vacuum step of a blank, which is the same stack with a layer of HfO₂, less this stack's.", "check_against_measurements": "This method missed its check: for six elements, differences between mean shifts were 0.32 V off, where 0.25 was allowed and predicting no change gives 0.44. That supports a large change's direction, and not its size. The other quantities are unchecked. No measured shift was compared for Ba.", "limits": "There is no silicon channel, gate metal or fixed charge, and the layer was put at the interface by hand. The potentials have no explicit long-range electrostatics. PET-MAD's energies favour large dipoles more than r²SCAN's do, so it probably exaggerates differences between layers. The slab's free faces can set its gap. The melt's height is fixed by an assumed volume for each oxide, which the added thickness mostly repeats.", "note": "This is one small glass. Its step scatters from glass to glass by 0.6 to 1.2 V, depending on the layer, so only the mean of many is a prediction. A state's shares are as the DFT code divides it among the atoms, and another division would give other shares.", "zero_of_the_shifts": "The blank only adds HfO₂ to HfO₂, which should shift nothing, yet its vacuum step lies 0.26 ± 0.05 V from that of the stack with no layer, for an unknown cause. So the zero of these shifts is unsure by about that much, and those from the blank were mostly more negative than the measured ones.", "threshold_shift_of_all_cells_V": {"mean": -1.314, "standard_error": 0.082, "cells": 126, "mean_from_the_stack_with_no_layer": -1.048}, "r2SCAN": {"vacuum_step_hafnia_less_silica_eV": -1.086, "slab_gap_eV": 3.883, "highest_filled_state_shares": {"Si": 0.01, "O": 0.91, "Hf": 0.02, "Ba": 0.05, "Mg": 0.0}, "lowest_empty_state_shares": {"Si": 0.05, "O": 0.48, "Hf": 0.03, "Ba": 0.44, "Mg": 0.0}, "threshold_shift_V": -0.697, "largest_force_left_eV_per_angstrom": 0.116, "dopants": {"Ba": {"effective_coordination_number": 5.54, "oxygen_bond_angstrom": 2.73, "share_of_its_oxygens_on_Si": 0.63, "share_of_its_oxygens_on_Hf": 0.44}, "Mg": {"effective_coordination_number": 4.63, "oxygen_bond_angstrom": 2.008, "share_of_its_oxygens_on_Si": 0.5, "share_of_its_oxygens_on_Hf": 0.5}}, "Si_O_Si_bridges": 41, "oxygens_on_one_Si": 14, "O_O_bonds": 0}, "structure_from_the_learned_potentials": {"cell_angstrom": [10.5, 10.5, 30.0], "elements": "Si Si Si O O Si O Si O O O O O Si O Si O Si O O O Si O O Si O O O O O Si Si Si O Si Si O Si O O O O Si O Si O O O O O Si Si O O O Si Si O O O Si O O Si O O O O O O O O O O Hf O Hf Hf Hf O O Hf O O O O O O Hf Hf O Hf Hf O O Hf Hf O O Hf Hf Hf O O O Hf O Hf O Hf Hf O O O O O Hf O O Hf O O O O O O O O O O Hf O O O O O Hf O O Hf O O O Hf O O O O O Ba O O Ba Ba O Mg Ba Ba Mg Ba", "tags": "0111111110000101010111011111001000110011111001111100000000010000100101112111222211211221122121221212212121112212111211221111212112112221212222211111111111111111", "positions_angstrom": [[6.223, 4.49, 6.849], [5.633, 4.344, 9.829], [9.231, 2.211, 11.149], [6.23, 8.733, 18.791], [7.889, 9.511, 13.34], [1.824, 6.626, 12.496], [3.227, 7.181, 13.054], [1.794, 1.386, 11.75], [9.833, 9.335, 11.408], [4.187, 0.811, 6.198], [7.568, 8.087, 6.3], [6.368, 3.982, 8.377], [7.666, 4.291, 6.101], [4.667, 7.887, 12.682], [9.73, 7.758, 7.781], [4.137, 0.437, 13.733], [4.166, 2.169, 8.392], [10.196, 6.398, 14.98], [9.373, 4.705, 8.035], [8.147, 2.297, 12.311], [1.692, 4.392, 17.27], [2.945, 4.803, 16.274], [4.89, 8.663, 6.653], [10.148, 0.132, 15.31], [8.215, 9.238, 11.84], [7.668, 7.784, 11.179], [7.181, 10.32, 11.051], [0.165, 1.673, 11.798], [3.679, 10.112, 8.492], [10.27, 10.38, 7.509], [7.55, 0.229, 9.504], [9.988, 9.17, 8.522], [6.169, 7.696, 7.109], [6.127, 0.39, 8.674], [6.329, 7.388, 10.27], [2.472, 4.292, 10.428], [9.416, 6.224, 5.751], [9.2, 7.764, 6.246], [9.642, 3.65, 10.454], [0.687, 6.348, 13.611], [3.095, 6.439, 16.047], [1.83, 10.373, 11.158], [0.866, 9.127, 10.813], [8.571, 9.499, 9.2], [10.389, 3.931, 9.048], [4.505, 9.45, 13.109], [8.547, 1.503, 9.788], [5.972, 3.408, 11.059], [1.322, 7.69, 11.39], [0.496, 7.003, 16.27], [9.216, 4.729, 6.405], [3.746, 9.859, 6.872], [6.428, 7.874, 8.732], [5.076, 3.48, 6.243], [2.205, 9.547, 6.331], [0.645, 10.102, 6.175], [0.906, 2.618, 6.506], [0.977, 9.071, 9.143], [0.717, 1.18, 5.703], [2.374, 2.744, 10.995], [3.995, 2.358, 6.772], [5.842, 6.102, 6.81], [2.51, 2.918, 6.38], [4.596, 0.791, 9.155], [4.585, 0.936, 10.712], [0.59, 2.769, 8.126], [10.373, 3.712, 5.829], [3.941, 0.193, 15.295], [10.183, 8.895, 5.48], [5.006, 7.883, 11.069], [9.16, 7.649, 14.791], [1.261, 4.743, 9.465], [9.81, 4.634, 22.698], [1.14, 6.005, 20.894], [4.614, 4.93, 18.953], [10.048, 5.666, 18.884], [1.061, 0.499, 22.991], [6.31, 8.407, 24.088], [2.806, 3.16, 24.09], [6.31, 9.881, 22.698], [4.582, 6.059, 20.826], [9.727, 1.745, 20.365], [6.309, 1.908, 22.505], [3.765, 8.8, 17.687], [0.77, 2.917, 19.774], [4.558, 1.864, 24.463], [1.06, 1.869, 24.463], [3.114, 3.784, 19.851], [6.514, 1.988, 20.335], [9.81, 3.162, 24.09], [2.811, 9.884, 22.704], [9.709, 7.193, 20.168], [6.307, 3.159, 24.089], [4.375, 8.697, 20.538], [1.06, 7.117, 24.463], [9.813, 8.411, 24.092], [2.146, 7.675, 17.342], [2.81, 1.911, 22.504], [1.131, 9.4, 17.13], [4.56, 0.497, 22.989], [4.557, 5.745, 22.983], [4.614, 10.03, 19.065], [6.313, 7.157, 22.501], [4.351, 4.434, 17.037], [8.056, 1.864, 24.461], [8.019, 9.774, 18.854], [6.314, 0.727, 18.786], [2.663, 1.912, 20.368], [8.061, 7.114, 24.456], [1.059, 5.75, 22.987], [6.405, 7.324, 20.323], [1.056, 4.311, 24.516], [8.29, 2.977, 19.861], [5.81, 3.478, 19.327], [5.33, 1.506, 13.44], [4.558, 4.305, 24.511], [1.287, 4.741, 19.186], [9.37, 8.263, 18.383], [9.816, 1.913, 22.506], [2.81, 8.409, 24.09], [7.907, 9.704, 16.765], [2.816, 0.686, 18.796], [2.749, 3.886, 14.985], [1.078, 0.631, 20.885], [8.058, 4.306, 24.512], [6.168, 6.18, 18.657], [9.812, 9.884, 22.703], [4.55, 0.999, 20.776], [9.738, 0.514, 18.801], [6.309, 4.631, 22.698], [2.854, 7.386, 20.514], [8.028, 0.608, 20.874], [4.561, 7.112, 24.456], [2.808, 7.16, 22.503], [9.82, 7.163, 22.504], [1.307, 8.296, 19.641], [8.058, 5.746, 22.985], [8.046, 6.048, 20.793], [2.807, 4.633, 22.701], [8.06, 0.495, 22.99], [4.562, 9.554, 24.515], [8.058, 9.556, 24.515], [1.062, 9.559, 24.52], [9.76, 8.985, 16.266], [2.69, 1.212, 13.136], [3.967, 4.601, 9.844], [9.311, 5.064, 15.061], [2.812, 6.266, 18.797], [2.258, 5.199, 11.792], [1.797, 1.343, 16.024], [5.737, 6.988, 13.497], [8.111, 8.51, 20.508], [7.964, 5.628, 12.83], [8.034, 4.619, 17.885], [6.335, 5.772, 10.296], [1.015, 10.108, 18.994], [7.982, 1.096, 14.694], [5.688, 8.317, 15.942], [6.178, 1.566, 11.687], [4.296, 3.981, 13.201]]}, "structure_after_r2SCAN": {"cell_angstrom": [10.5, 10.5, 30.0], "elements": "Si Si Si O O Si O Si O O O O O Si O Si O Si O O O Si O O Si O O O O O Si Si Si O Si Si O Si O O O O Si O Si O O O O O Si Si O O O Si Si O O O Si O O Si O O O O O O O O O O Hf O Hf Hf Hf O O Hf O O O O O O Hf Hf O Hf Hf O O Hf Hf O O Hf Hf Hf O O O Hf O Hf O Hf Hf O O O O O Hf O O Hf O O O O O O O O O O Hf O O O O O Hf O O Hf O O O Hf O O O O O Ba O O Ba Ba O Mg Ba Ba Mg Ba", "tags": "0111111110000101010111011111001000110011111001111100000000010000100101112111222211211221122121221212212121112212111211221111212112112221212222211111111111111111", "positions_angstrom": [[6.223, 4.49, 6.849], [5.631, 4.332, 9.816], [9.272, 2.179, 11.139], [6.417, 8.535, 18.596], [7.848, 9.453, 13.359], [1.826, 6.584, 12.412], [3.154, 7.293, 12.983], [1.849, 1.326, 11.739], [9.817, 9.285, 11.428], [4.187, 0.811, 6.198], [7.568, 8.087, 6.3], [6.368, 3.982, 8.377], [7.666, 4.291, 6.101], [4.645, 7.882, 12.606], [9.73, 7.758, 7.781], [4.23, 0.437, 13.698], [4.166, 2.169, 8.392], [10.187, 6.245, 14.844], [9.373, 4.705, 8.035], [8.201, 2.328, 12.308], [1.767, 4.123, 17.039], [2.982, 4.569, 16.025], [4.89, 8.663, 6.653], [10.264, -0.005, 15.111], [8.196, 9.195, 11.857], [7.642, 7.762, 11.169], [7.2, 10.315, 11.066], [0.203, 1.634, 11.758], [3.679, 10.112, 8.492], [10.27, 10.38, 7.509], [7.548, 0.22, 9.513], [9.988, 9.17, 8.522], [6.169, 7.696, 7.109], [6.127, 0.39, 8.674], [6.303, 7.381, 10.261], [2.504, 4.235, 10.427], [9.416, 6.224, 5.751], [9.2, 7.764, 6.246], [9.632, 3.648, 10.456], [0.635, 6.221, 13.446], [3.114, 6.187, 15.748], [1.831, 10.297, 11.178], [0.85, 9.077, 10.811], [8.571, 9.499, 9.2], [10.389, 3.931, 9.048], [4.635, 9.436, 13.079], [8.553, 1.494, 9.789], [6.024, 3.416, 11.048], [1.26, 7.586, 11.279], [0.567, 6.838, 16.076], [9.216, 4.729, 6.405], [3.746, 9.859, 6.872], [6.428, 7.874, 8.732], [5.076, 3.48, 6.243], [2.205, 9.547, 6.331], [0.645, 10.102, 6.175], [0.906, 2.618, 6.506], [0.977, 9.071, 9.143], [0.717, 1.18, 5.703], [2.381, 2.686, 10.951], [3.995, 2.358, 6.772], [5.842, 6.102, 6.81], [2.51, 2.918, 6.38], [4.596, 0.791, 9.155], [4.587, 0.939, 10.71], [0.59, 2.769, 8.126], [10.373, 3.712, 5.829], [4.057, 0.158, 15.254], [10.183, 8.895, 5.48], [4.952, 7.893, 10.986], [9.14, 7.492, 14.694], [1.263, 4.72, 9.499], [9.974, 4.423, 22.44], [1.318, 5.792, 20.651], [4.766, 4.716, 18.659], [10.222, 5.481, 18.654], [1.225, 0.288, 22.733], [6.474, 8.196, 23.83], [2.97, 2.95, 23.833], [6.474, 9.67, 22.441], [4.744, 5.845, 20.551], [9.902, 1.541, 20.121], [6.474, 1.698, 22.248], [3.958, 8.558, 17.433], [0.938, 2.714, 19.557], [4.722, 1.653, 24.206], [1.224, 1.658, 24.206], [3.287, 3.571, 19.586], [6.667, 1.8, 20.07], [9.974, 2.952, 23.833], [2.975, 9.673, 22.447], [9.9, 7.005, 19.923], [6.471, 2.948, 23.832], [4.489, 8.515, 20.283], [1.224, 6.906, 24.206], [9.977, 8.201, 23.834], [2.319, 7.484, 17.069], [2.974, 1.7, 22.247], [1.303, 9.211, 16.891], [4.724, 0.286, 22.732], [4.722, 5.534, 22.726], [4.776, 9.816, 18.798], [6.477, 6.946, 22.244], [4.42, 4.22, 16.75], [8.22, 1.653, 24.204], [8.178, 9.595, 18.696], [6.475, 0.532, 18.537], [2.835, 1.701, 20.118], [8.225, 6.903, 24.199], [1.223, 5.539, 22.73], [6.586, 7.085, 20.072], [1.22, 4.1, 24.259], [8.452, 2.767, 19.635], [5.98, 3.264, 19.004], [5.405, 1.525, 13.424], [4.722, 4.094, 24.254], [1.442, 4.532, 18.962], [9.528, 8.102, 18.169], [9.98, 1.702, 22.249], [2.975, 8.198, 23.832], [8.082, 9.616, 16.599], [2.981, 0.474, 18.552], [2.776, 3.674, 14.722], [1.247, 0.418, 20.636], [8.222, 4.096, 24.255], [6.321, 5.968, 18.392], [9.976, 9.673, 22.446], [4.721, 0.798, 20.522], [9.928, 0.323, 18.555], [6.473, 4.42, 22.44], [3.022, 7.166, 20.256], [8.185, 0.393, 20.604], [4.725, 6.901, 24.199], [2.973, 6.95, 22.246], [9.984, 6.952, 22.247], [1.452, 8.08, 19.412], [8.223, 5.535, 22.728], [8.205, 5.823, 20.525], [2.971, 4.422, 22.444], [8.224, 0.284, 22.733], [4.726, 9.343, 24.257], [8.222, 9.345, 24.258], [1.226, 9.348, 24.263], [9.904, 8.849, 16.086], [2.757, 1.12, 13.099], [3.981, 4.552, 9.797], [9.323, 4.892, 14.912], [2.956, 6.052, 18.52], [2.38, 5.174, 11.772], [1.888, 1.261, 15.9], [5.693, 6.883, 13.334], [8.291, 8.289, 20.311], [8.171, 5.357, 12.478], [8.21, 4.439, 17.684], [6.323, 5.766, 10.279], [1.199, 9.9, 18.76], [8.127, 1.063, 14.669], [6.016, 8.334, 15.612], [6.187, 1.576, 11.677], [4.547, 4.213, 13.246]]}, "run_times": ["melt and quench of 2 cells with the learned potential PET-MAD, 64 runs (160 atoms): 1,938 to 5,224 s each on 4 vCPUs (AMD EPYC, Intel Xeon).", "r²SCAN relaxation, 127 runs (160 atoms): 118 to 1,087 s each on 16 vCPUs (AMD EPYC, Intel Xeon).", "HSE06 single point, 4 runs (160 atoms): 480 to 941 s each on 16 vCPUs (AMD EPYC, Intel Xeon)."]}